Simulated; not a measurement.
{"formula": "Ti3Si", "space_group": "I-4", "property": "orbital make-up of the electronic states", "method": {"name": "r²SCAN, with Löwdin's projections of the states", "program": "our DFT code", "known_error": "In our tests on 61 crystals, our DFT code and VASP agreed within 0.05 eV on a centre and 1 point on a share nine times in ten, but another choice of orbitals often changes a share by 10 to 60% of itself, and typically moves a centre by 0.1 eV, or by 0.3 for an early metal's d and 0.7 for a metal's p."}, "notes": ["Our DFT code projects the states on free atoms' orbitals, made orthogonal by Löwdin's method, and our own script averages over energy, so counts and shares are approximate.", "A shell's centre is the mean energy of the middle 80% of its filled states, over all its element's atoms, and its marks are the means around their 10% and 90% points. Its count includes its share of the bonds, so a formally empty shell has one too.", "Energies are from the Fermi level, and states are counted down to −17 eV. A shell may have gaps between its marks, so its centre is a mean and needn't be a level. Weight in a distant band can pull a mark far out, and the centre too.", "Densities of states are of both spins, and are converged to about 5%, except beside narrow peaks and in dips. Those at the Fermi level are averaged over about 0.1 eV, so beside a steep edge they take in its tail.", "The rest of the states lies in shells that aren't named, such as most elements' outer s, or in no orbital, as between the atoms. Most metals' empty p shells aren't projected on, so their neighbours' counts and shares take in part of that weight."], "caution": "The crystal's structure or ground state is in some doubt; see the notes after the results.", "values": {"filled_shells": {"Ti 3d": {"electrons_per_atom": 2.9, "centre_eV": -1.16, "lower_mark_eV": -3.5, "upper_mark_eV": -0.2}, "Si 3p": {"electrons_per_atom": 3.3, "centre_eV": -2.84, "lower_mark_eV": -4.4, "upper_mark_eV": -1.2}}, "states_at_the_fermi_level_per_eV_per_atom": 0.9, "mean_states_per_eV_per_atom_in_ranges_from_the_fermi_level": {"−1.5 to 0 eV": 1.25, "−0.3 to 0 eV": 1.07, "0 to 0.3 eV": 0.74, "0 to 1.5 eV": 0.86}, "shares_at_the_fermi_level_percent": {"Ti 3d": 86, "Si 3p": 4, "the rest": 11}, "states_at_the_fermi_level_per_eV_per_atom_of_its_element": {"Ti 3d": 1.03, "Si 3p": 0.13}}, "structure": {"cell": {"a": 10.122, "c": 5.082}, "sites": [["Ti", "8g", 0.028, 0.1422, 0.2302], ["Ti", "8g", 0.0822, 0.6093, 0.0256], ["Ti", "8g", 0.1847, 0.7179, 0.4957], ["Si", "8g", 0.038, 0.208, 0.7234]], "relaxed_in": "r²SCAN", "starting_structure": "a calculated one from the Alexandria database"}, "ground_state": {"method": "r²SCAN", "program": "our DFT code", "energy_above_hull_meV_per_atom": 23, "magnetic_order": "antiferromagnetic"}, "notes_on_the_results": {"notes": ["Within 1.5 eV of the Fermi level the density of states, per eV and atom and averaged over about 0.1 eV, is highest (1.78) at −0.80 eV. It stays above half of that from −1.03 to +0.03 eV. Within 1.5 eV of the Fermi level it is lowest (0.68) at +0.25 eV.", "The remaining notes are on the crystal's structure and ground state.", "Another structure of this formula, one from the Materials Project in space group P4_2/n, lies 15 meV per atom below the crystal.", "DFT often gives a metal weak moments that the real one lacks, so this one's may not be real."]}, "run_times": {"this_property": ["Our DFT code, r²SCAN single point with density of states (16 atoms, 8×8×8 k-mesh, 15×15×15 k-mesh for the density of states, spin-polarised): 14 min on 16 vCPUs (AMD EPYC)."]}}